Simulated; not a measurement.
{"formula": "Au2TeSe", "space_group": "Cm", "property": "plasma frequency and Fermi velocity", "method": {"name": "r²SCAN+rVV10", "program": "The DFT code and BoltzTraP2 26.3.1", "known_error": "In our tests on 28 metals, its plasma frequencies missed the measured ones by 13% in the median and were mostly too high, most of all in the magnets Fe and FeSn, at 1.7 and 2.6 times the measured."}, "notes": ["BoltzTraP2 interpolated the bands from 614 irreducible k-points. The sums over the Fermi surface are at 300 K, without spin–orbit coupling. The plasma frequency is Drude's, unscreened. All electrons are taken to have one mean free path λ, which isn't calculated. Correlations that make electrons heavier are left out."], "values": {"plasma_frequency_eV": 2.3, "rms_fermi_velocity_1e5_m_per_s": 5.66, "resistivity_times_mean_free_path_1e-16_ohm_m2": 55.8, "lowest_plasma_frequency_eV": 1.29, "highest_plasma_frequency_eV": 2.72, "resistivity_times_mean_free_path_along_best_axis_1e-16_ohm_m2": 41.7, "resistivity_times_mean_free_path_along_worst_axis_1e-16_ohm_m2": 146}, "structure": {"cell": {"a": 8.154, "b": 3.872, "c": 6.601, "beta": 108.27}, "sites": [["Au", "2a", 0, 0, 0], ["Au", "2a", 0.4998, 0, 0.4803], ["Te", "2a", 0.176, 0, 0.7325], ["Se", "2a", 0.8364, 0, 0.2561]], "relaxed_in": "r²SCAN+rVV10", "starting_structure": "a calculated one from the Open Quantum Materials Database"}, "ground_state": {"method": "r²SCAN+rVV10", "program": "dft", "energy_above_hull_meV_per_atom": 9, "magnetic_order": "none"}, "notes_on_the_results": {"notes": ["The plasma frequency is 2.72 eV at 12° from [101], 2.60 along b and 1.29 along [10−1], with a root mean square of 2.30. On their own k-mesh, these sums have 0.16 states per eV and atom at the Fermi level.", "The resistivity times λ is 41.7 × 10⁻¹⁶ Ω m² at 8° from [101], 43.7 along b and 146 at 5° from [10−1], with a harmonic mean of 55.8."]}, "run_times": {"this_property": ["r²SCAN+rVV10 single point with band energies (4 atoms, 480 k-points, bands at 199 k-points): 23 s on 4 vCPUs (AMD EPYC).", "r²SCAN+rVV10 single point with band energies, 2 runs (4 atoms, 480 k-points): 13 s (bands at 614 k-points) and 14 s (bands at 320 k-points) on 16 vCPUs (AMD EPYC).", "BoltzTraP2, band interpolation and Boltzmann transport, 2 runs (4 atoms, 2 bands): 6 s (199 irreducible k-points) and 6 s (614 irreducible k-points) on 4 vCPUs (AMD EPYC).", "Together these used 9.5 vCPU-minutes."]}}